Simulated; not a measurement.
{"title": "HF breaking the Si–O back bond of (*O)₂Si(CH₃)₂, with H₂O as the proton's relay, on amorphous SiO₂ with 4.1 Si–CH₃ per nm², at site 2", "sort": "cleavage of a back bond", "process": "chemical etching, by neutral molecules or atoms in a vacuum, with no ions, light or solvent", "equation": "(*O)₂Si(CH₃)₂ + HF(g) + H₂O(g) → (*O)SiF(CH₃)₂ + *OH + H₂O(g)", "notation": "A star marks an atom that is bound to the rest of the solid, a dot a dangling bond, and (g) one molecule or atom in the gas.", "surface": "amorphous SiO₂ with 4.1 Si–CH₃ per nm². The values are those of this slab's site 2 alone, and a glass's other sites can differ widely, even with the same formula.", "molecules": ["HF, hydrogen fluoride", "H₂O, water"], "series": [{"series": "A molecule breaks one of a surface atom's bonds (the etchant: HF; the surface: amorphous SiO₂ with 4.1 Si–CH₃ per nm²; the site: 2; the bond: to *O (a back bond); the atom's end groups: (CH₃)₂; the atom's bonds to the solid: 2)", "what_changes": "the proton's relay", "here": "H₂O"}], "method": {"slab": "The slab was cut from a glass that the learned potential PET-MAD-S 1.6 quenched from the melt, and that r²SCAN+rVV10 relaxed to zero stress. Its lower part is held, and the cut bonds there are capped with H or OH. That potential chose which silanols to condense, and annealed the top, and r²SCAN+rVV10 then chose among several forms. CH₃ took the place of every silanol's OH, and one Si bears two. For this record DFT relaxed all but the 34 held atoms of the slab's 113 (Si₂₉C₆H₂₄O₅₄), in a periodic cell of 12.05 by 12.04 Å at 91° (1.45 nm²) that is 27.5 Å high. The cell's sides and the held atoms' places were set beforehand, with our DFT code, another plane-wave PAW code.", "dft": "Plane-wave PAW DFT in VASP 6.6.1, with a cutoff of 500 eV, the Γ point alone, Gaussian smearing of 0.01 eV and a dipole correction. Each gas is one molecule in a box, at the same cutoff. The PAW datasets are VASP's C_GW_new, F_GW_new, H_GW, O_GW_new and Si, whose projectors are applied in real space on slabs. Structures were converged on r²SCAN+rVV10's own forces, to 0.03 eV/Å unless a doubt says otherwise, by our optimiser, in which a learned potential only chooses the next point. Each energy is then a single point from a fresh start, with its total moment held at a whole number. Where a closed shell on a slab had orbitals that polarise easily, or a narrow gap, a start with opposed moments was tried too, and a triplet if that won, if the gap was narrow or, in r²SCAN+rVV10, if one atom had filled and empty levels close together. A molecule with a small gap was tried at other total moments. Other methods began from r²SCAN+rVV10's moments, and on a slab kept an open shell's total. The lowest state is given, and that search can miss a lower one. The values in HSE06-D3(BJ), rev-vdW-DF2 and RPBE are such single points on r²SCAN+rVV10's structures, and not those methods' own minima or saddles. RPBE has no dispersion term, so can put a state that dispersion binds, as it does a large adsorbed molecule, far too high. Short launches in RPBE start each run, seed its spins, and print the charges of r²SCAN+rVV10's orbitals, which they then hold still. Their energies and forces, of which VASP can warn, aren't used. HSE06's exact exchange is on VASP's coarser grid (PRECFOCK = Fast), which by an estimate puts about 1% of such cases off by 0.02 to 0.05 eV, or over 10% of a small value.", "search": "Paths were searched with the potential PET-MAD (PET-MAD-S 1.6, learned from r²SCAN without spin), with D3(BJ) added. From 2 choices of reacting atoms it relaxed 179 poses with the bonds half made, tried to climb from 26 of them to saddles, and drove the bonds from 16 other starts, and found 42 paths, repeats included. 9 of the lowest paths were then tried in DFT. The record gives one that runs downhill from the gas if there is one, and otherwise the lowest, preferring those without side reactions. Each saddle has a negative curvature in DFT, and was followed down on both sides. A lower path, or another reaction altogether, may exist. Any barrier between the gas and the path's start wasn't searched for in DFT. Beside those counts, a second search from 40 new starts, with another learned potential, offered DFT two further paths. The path that is given came from it. The lowest product was also sought by a second search, from new starts. Adsorbed forms were then sought again, by 236 relaxations on PET-MAD, this time also keeping those in which a proton passes to a base. DFT relaxed none of the new forms.", "clusters": "A value “on a cluster” is the slab's in HSE06-D3(BJ), plus the named method's less HSE06-D3(BJ)'s on C2H13FO3Si2, which is cut from each structure around the reacting atoms, with H on its 4 cut bonds. A gas is its own cluster. Those runs are PySCF's, all-electron and scalar-relativistic (X2C), with density fitting and no counterpoise correction. The functionals are in x2c-TZVPPall with added diffuse functions, and the VV10 and rVV10 terms are evaluated on densities that were converged without them. CCSD(T) is on restricted Hartree–Fock orbitals in x2c-TZVPPall, with a frozen core, and without the empty natural orbitals that MP2 and HSE06 hardly fill. MP2 adds those orbitals and the step to x2c-QZVPPall with diffuse functions, without extrapolating. Whatever the cluster leaves out, such as most of a molecule's binding by dispersion, stays the hybrid's. As a test of the cut, the change from r²SCAN+rVV10 to HSE06-D3(BJ) in the barrier differs by 0.01 eV between cluster and slab, or 1% of that value. In six steps of deposition, ωB97M-V's values on a cluster lay a mean 0.07 eV (6%) from its values on the whole slab in our DFT code, mostly binding more, and 0.19 eV (25%) for one adsorption.", "zero_point_terms": "They are harmonic, from the vibrations of 17 atoms at and around the reacting bonds, with all the others held. DFT's are from central differences of 0.03 Å, which soften the turning of an X–H, so that a free H₂'s or HF's reads up to about 200i cm⁻¹. "}, "known_errors": ["Where 17 saddles from the same search were set against experiments, mostly for small molecules on silicon and metals, r²SCAN+rVV10's energy from the gas was off by 0.38 eV on average (70% of their mean size), and too low in 16. Against seven measured activation energies of eliminations from silanes, halodisilanes and germanes in the gas, r²SCAN+rVV10 with zero-point terms was off by 0.18 eV on average (8%), and missed our mark on the changes between like reactions (0.28 eV off, or about 100% of their mean size). On those molecules ωB97M-V (7%) and CCSD(T) (5%) met our marks. The highest step of one atom's removal didn't predict the measured activation energies of eight whole etches of Si and SiO₂, and missed our mark. Three of those, all by halogens or their atoms, had a stage for which no path to a stable product was found, and the other five were off by 0.8 eV on average (about 80%). These checks, and any counts of repeated searches, are from calculations in our DFT code, another code. The quickest 26 of 28 steps that were searched afresh in both codes had the same sort of outcome, though in one a search found only a part of the path. Their r²SCAN+rVV10 barriers and other energies differed by a mean 0.018 eV (under 2%), and by at most 0.05 eV but for two reaction energies (0.13 and 0.28 eV), whose searches probably found different products. The other 2 weren't compared.", "In a random 44 steps with a whole barrier, a harder search from another seed moved that by a mean 0.04 eV (3%), and lowered no highest saddle by over 0.05 eV, but in two it found only a barrier 0.3 or 0.5 eV (5 or 48%) higher. Of eight with a partial or stray path, it lowered one by 1.05 eV (75% of those barriers' mean). Of 11 with no barrier, it gave a saddle in one. ", "Energies are electronic ones, extrapolated to no smearing, with no zero-point, thermal or entropy terms and no spin–orbit coupling. They hold for this slab and coverage, and the slab's size wasn't varied for this case.", "A lower adsorbed form may still lie nearby. "], "doubts": ["This is one patch of 1.5 nm² of one glass, whose sites differ from each other and from other patches'. It has strained small rings, and hollows about 5 Å deep. Its CH₃ are crowded, so taking one off can also release strain."], "reacting_bonds": {"mechanism_searched": "The reacting Si atom gains F, and the O atom from which it parts gains H. The proton goes by way of H₂O, which takes it and gives up one of its own.", "site_and_mechanism": "by a relay", "bonds_to_form": ["Si72–F114", "O116–H115", "O70–H117"], "bonds_to_break": ["F114–H115", "O116–H117", "Si72–O70"]}, "outcome": "One saddle was found on the path.", "values": [{"quantity": "barrier", "definition": "The energy of the saddle less that of the adsorbed complex. The path itself starts 0.17 eV above the latter, and no barrier between those two was calculated.", "eV": {"r²SCAN+rVV10": 1.25, "CCSD(T) on a cluster": 1.54, "HSE06-D3(BJ)": 1.43, "rev-vdW-DF2": 1.23, "RPBE": 1.52, "ωB97M-V on a cluster": 1.41}, "agreement": "The slab's 3 methods with dispersion span 0.20 eV, or 16% of r²SCAN+rVV10's value.", "zero_point_term_to_add_eV": {"r²SCAN+rVV10": -0.04}}, {"quantity": "saddle's energy from the gas", "definition": "The energy of the saddle less that of the reactants apart. It's negative where the saddle lies below the gas's level.", "eV": {"r²SCAN+rVV10": 0.12, "CCSD(T) on a cluster": 0.55, "HSE06-D3(BJ)": 0.36, "rev-vdW-DF2": 0.16, "RPBE": 1.09, "ωB97M-V on a cluster": 0.37}, "agreement": "The slab's 3 methods with dispersion agree on the sign, and span 0.24 eV, or 200% of r²SCAN+rVV10's value. RPBE, without dispersion, has the same sign as r²SCAN+rVV10.", "zero_point_term_to_add_eV": {"r²SCAN+rVV10": 0.12}}, {"quantity": "reverse barrier", "definition": "The energy of the saddle less that of the path's end.", "eV": {"r²SCAN+rVV10": 1.06, "CCSD(T) on a cluster": 1.31, "HSE06-D3(BJ)": 1.16, "rev-vdW-DF2": 0.99, "RPBE": 1.39, "ωB97M-V on a cluster": 1.19}, "agreement": "The slab's 3 methods with dispersion span 0.17 eV, or 16% of r²SCAN+rVV10's value.", "zero_point_term_to_add_eV": {"r²SCAN+rVV10": -0.04}}, {"quantity": "adsorption energy", "definition": "The energy of the adsorbed complex less that of the reactants apart. It's negative where the gas binds, before it reacts. Only places near the reacting sites were searched.", "eV": {"r²SCAN+rVV10": -1.13, "CCSD(T) on a cluster": -0.99, "HSE06-D3(BJ)": -1.06, "rev-vdW-DF2": -1.07, "RPBE": -0.43, "ωB97M-V on a cluster": -1.03}, "agreement": "The slab's 3 methods with dispersion agree on the sign, and span 0.07 eV, or 6% of r²SCAN+rVV10's value. RPBE, without dispersion, has the same sign as r²SCAN+rVV10.", "zero_point_term_to_add_eV": {"r²SCAN+rVV10": 0.16}}, {"quantity": "reaction energy", "definition": "The energy of the products apart less that of the reactants apart. It's negative where the step releases energy. The surface after was relaxed from this path's end, and may not be in its lowest form.", "eV": {"r²SCAN+rVV10": -0.7, "CCSD(T) on a cluster": -0.6, "HSE06-D3(BJ)": -0.62, "rev-vdW-DF2": -0.69, "RPBE": -0.46, "ωB97M-V on a cluster": -0.63}, "agreement": "The slab's 3 methods with dispersion agree on the sign, and span 0.08 eV, or 11% of r²SCAN+rVV10's value. RPBE, without dispersion, has the same sign as r²SCAN+rVV10.", "zero_point_term_to_add_eV": {"r²SCAN+rVV10": 0.05}}, {"quantity": "reaction energy to the lowest product found", "definition": "The same equation's energy, to the lowest product of a separate search over sites and conformers, which a learned potential proposed and DFT relaxed. No path to that product was calculated. This case's series take this value. Its route or site: by a relay. In it O60 is bonded to H117 and Si46; Si72 is bonded to F114, O70, C110 and C98; F114 is bonded to Si72; H117 is bonded to O60.", "eV": {"r²SCAN+rVV10": -1.26, "HSE06-D3(BJ)": -1.21, "rev-vdW-DF2": -1.27, "RPBE": -1.58}, "agreement": "The slab's 3 methods with dispersion agree on the sign, and span 0.06 eV, or 5% of r²SCAN+rVV10's value. RPBE, without dispersion, has the same sign as r²SCAN+rVV10."}, {"quantity": "reaction energy before anything leaves", "definition": "The energy of the path's end less that of the reactants apart.", "eV": {"r²SCAN+rVV10": -0.95, "CCSD(T) on a cluster": -0.76, "HSE06-D3(BJ)": -0.8, "rev-vdW-DF2": -0.83, "RPBE": -0.3, "ωB97M-V on a cluster": -0.82}, "agreement": "The slab's 3 methods with dispersion agree on the sign, and span 0.15 eV, or 16% of r²SCAN+rVV10's value. RPBE, without dispersion, has the same sign as r²SCAN+rVV10.", "zero_point_term_to_add_eV": {"r²SCAN+rVV10": 0.17}}, {"quantity": "desorption energy of what leaves", "definition": "The energy of the products apart less that of the path's end. It includes the surface's relaxation afterwards, and no barrier to it was searched for. In r²SCAN+rVV10 its surface after the step lies 0.56 eV above the lowest product found, so a better way to the gas may need up to that much less.", "eV": {"r²SCAN+rVV10": 0.24, "CCSD(T) on a cluster": 0.16, "HSE06-D3(BJ)": 0.18, "rev-vdW-DF2": 0.14, "RPBE": -0.16, "ωB97M-V on a cluster": 0.19}, "agreement": "The slab's 3 methods with dispersion agree on the sign, and span 0.10 eV, or 42% of r²SCAN+rVV10's value. RPBE, without dispersion, has the opposite sign to r²SCAN+rVV10.", "zero_point_term_to_add_eV": {"r²SCAN+rVV10": -0.11}}], "rate_constants": {"about": "log₁₀ of rates in s⁻¹ over one saddle at one site, by harmonic transition-state theory. Each takes its method's energies, and r²SCAN+rVV10's quantum vibrations of the atoms that the zero-point terms cover, with those under 50 cm⁻¹ raised to that. The spread is that of the methods with dispersion. It isn't the whole error, since tunnelling, other paths, anharmonic motion and the other atoms' entropy are left out. None is given where a barrier is too low for the theory, or from a molecule that the method binds by under 3kT. They haven't been checked against measurements, and aren't rates of growth or etching.", "tables": [{"of": "From the adsorbed complex over the saddle. The molecule can desorb instead, so this doesn't rank gases by how readily they react.", "rates": [{"celsius": 25, "log10_per_second": {"r²SCAN+rVV10": -9.2, "CCSD(T) on a cluster": -14.1, "HSE06-D3(BJ)": -12.3, "rev-vdW-DF2": -8.9, "RPBE": -13.7, "ωB97M-V on a cluster": -11.9}, "spread_in_decades": 5.2}, {"celsius": 250, "log10_per_second": {"r²SCAN+rVV10": -0.7, "CCSD(T) on a cluster": -3.5, "HSE06-D3(BJ)": -2.5, "rev-vdW-DF2": -0.6, "RPBE": -3.3, "ωB97M-V on a cluster": -2.3}, "spread_in_decades": 2.9}, {"celsius": 600, "log10_per_second": {"r²SCAN+rVV10": 3.7, "CCSD(T) on a cluster": 2.0, "HSE06-D3(BJ)": 2.7, "rev-vdW-DF2": 3.8, "RPBE": 2.2, "ωB97M-V on a cluster": 2.8}, "spread_in_decades": 1.8}]}, {"of": "Backwards from the path's end over the saddle. The molecule can desorb instead, so this doesn't rank gases by how readily they react.", "rates": [{"celsius": 25, "log10_per_second": {"r²SCAN+rVV10": -5.8, "CCSD(T) on a cluster": null, "HSE06-D3(BJ)": null, "rev-vdW-DF2": null, "RPBE": null, "ωB97M-V on a cluster": null}}]}]}, "notes": ["Where two minima follow each other on the path, the saddle between them wasn't located. They can differ in conformation or in bonding.", "Si72–O70 parted between intermediate 1 and the path's end, along a rough scan that rose by 0.02 eV at most and stayed below the highest saddle."], "states": {"about": "All of these are r²SCAN+rVV10's, unless a key names another method. An atom's number is its place in the cell, and a bonded neighbour is any atom within about 1.3 times the sum of the covalent radii, which at a saddle can be a mere contact. Energies count from the surface before the step, with any arriving gas far away. An imaginary wavenumber is from DFT's curvature along a direction that the optimiser's model gave, so its size is roughly a lower limit. Stiff vibrations are the harmonic ones above 1300 cm⁻¹, of the atoms around the reacting bonds alone. A slab's gap and edges are those of the whole thin slab at its k-points, surface states and underside included, so they aren't the material's own. Where a molecule has no bound empty level, its LUMO is a state of its box. The dipole is the whole cell's, and is positive where its positive end is on top. Bader's charges are from VASP's smooth valence density, in basins that critic2 found, and in tests lay up to 0.23 e from those of our DFT code (about 6% of Si's, and 10% of H's). ", "in_order": [{"state": "the surface before the step", "is": "a minimum", "lengths_Å": {"Si72–O70": 1.65}, "bonded_neighbours_Å": {"O70": "Si79 1.62, Si72 1.65", "Si72": "O60 1.64, O70 1.65, C98 1.84, C110 1.85"}, "bader_charges_e": {"O70": -1.63, "Si72": 3.02}, "gap_eV": {"r²SCAN+rVV10": 6.14, "HSE06-D3(BJ)": 6.96}, "band_edges_from_the_vacuum_eV": {"r²SCAN+rVV10": {"highest_filled": -7.25, "lowest_empty": -1.11}, "HSE06-D3(BJ)": {"highest_filled": -7.94, "lowest_empty": -0.98}}, "dipole_e_Å": 0.11, "angles_deg": {"Si72–O70–Si79": 124}}, {"state": "the first arriving gas", "is": "a molecule of HF", "lengths_Å": {"F114–H115": 0.92}, "stiff_vibrations_per_cm": [4055], "bonded_neighbours_Å": {"F114": "H115 0.92", "H115": "F114 0.92"}, "bader_charges_e": {"F114": -0.77, "H115": 0.77}, "homo_lumo_gap_eV": {"r²SCAN+rVV10": 9.72, "HSE06-D3(BJ)": 10.73}}, {"state": "the second arriving gas", "is": "a molecule of H₂O", "lengths_Å": {"O116–H117": 0.96}, "stiff_vibrations_per_cm": [1629, 3778, 3882], "bonded_neighbours_Å": {"O116": "H117 0.96, H118 0.96", "H117": "O116 0.96"}, "bader_charges_e": {"O116": -1.25, "H117": 0.62}, "homo_lumo_gap_eV": {"r²SCAN+rVV10": 7.19, "HSE06-D3(BJ)": 7.95}}, {"state": "the adsorbed complex", "is": "a minimum off the path, the lowest that was found with the gas whole, which may lie at another site", "energy_eV": -1.13, "lengths_Å": {"O116–H115": 1.59, "F114–H115": 0.96, "O116–H117": 0.97, "H118–O38": 2.06, "H117–O63": 2.06}, "bonded_neighbours_Å": {"O38": "Si34 1.64, Si45 1.65", "O63": "Si48 1.63, Si74 1.68", "F114": "H115 0.96", "H115": "F114 0.96", "O116": "H117 0.97, H118 0.97", "H117": "O116 0.97", "H118": "O116 0.97"}, "bader_charges_e": {"O38": -1.62, "O63": -1.63, "F114": -0.82, "H115": 0.77, "O116": -1.31, "H117": 0.66, "H118": 0.66, "sum over the atoms from the gas": -0.03}, "gap_eV": {"r²SCAN+rVV10": 5.96, "HSE06-D3(BJ)": 6.85}, "dipole_e_Å": -0.22}, {"state": "the path's start", "is": "a minimum", "energy_eV": -0.97, "lengths_Å": {"Si72–F114": 3.56, "O116–H115": 1.57, "O70–H117": 1.89, "F114–H115": 0.97, "O116–H117": 0.98, "Si72–O70": 1.67}}, {"state": "the saddle", "is": "a saddle", "energy_eV": 0.12, "lengths_Å": {"Si72–F114": 1.93, "O116–H115": 1.03, "O70–H117": 1.21, "F114–H115": 1.48, "O116–H117": 1.21, "Si72–O70": 1.79}, "angles_deg": {"H115–F114–Si72": 107, "O70–Si72–F114": 81, "F114–H115–O116": 147, "H117–O116–H115": 89, "O116–H117–O70": 162, "Si72–O70–H117": 108}, "imaginary_wavenumber_per_cm": 403, "bonded_neighbours_Å": {"O70": "H117 1.21, Si79 1.67, Si72 1.79", "Si72": "O60 1.72, O70 1.79, C98 1.85, C110 1.87, F114 1.93", "F114": "Si72 1.93", "H115": "O116 1.03", "O116": "H118 0.97, H115 1.03, H117 1.21", "H117": "O116 1.21, O70 1.21"}, "bader_charges_e": {"O70": -1.56, "Si72": 3.01, "F114": -0.85, "H115": 0.71, "O116": -1.33, "H117": 0.66}, "gap_eV": {"r²SCAN+rVV10": 5.73, "HSE06-D3(BJ)": 6.59}, "dipole_e_Å": 0.12}, {"state": "intermediate 1", "is": "a minimum", "energy_eV": 0.06, "lengths_Å": {"Si72–F114": 1.77, "O116–H115": 0.98, "O70–H117": 1.04, "F114–H115": 1.79, "O116–H117": 1.5, "Si72–O70": 1.9}}, {"state": "the path's end", "is": "a minimum", "energy_eV": -0.95, "lengths_Å": {"Si72–F114": 1.63, "O116–H115": 0.97, "O70–H117": 0.98, "F114–H115": 2.05, "O116–H117": 1.77, "Si72–O70": 3.34}, "bonded_neighbours_Å": {"O70": "H117 0.98, Si79 1.62", "Si72": "F114 1.63, O60 1.65, C98 1.84, C110 1.85", "F114": "Si72 1.63", "H115": "O116 0.97", "O116": "H118 0.96, H115 0.97", "H117": "O70 0.98"}, "bader_charges_e": {"O70": -1.49, "Si72": 3.02, "F114": -0.86, "H115": 0.66, "O116": -1.29, "H117": 0.67}, "gap_eV": {"r²SCAN+rVV10": 6.1, "HSE06-D3(BJ)": 6.9}, "dipole_e_Å": 0.16}, {"state": "the surface after the step", "is": "a minimum", "lengths_Å": {"Si72–F114": 1.62, "O70–H117": 0.97, "Si72–O70": 3.73}, "bonded_neighbours_Å": {"O70": "H117 0.97, Si79 1.62", "Si72": "F114 1.62, O60 1.67, C98 1.84, C110 1.85", "F114": "Si72 1.62", "H117": "O70 0.97"}, "bader_charges_e": {"O70": -1.51, "Si72": 3.0, "F114": -0.86, "H117": 0.7}, "gap_eV": {"r²SCAN+rVV10": 6.05, "HSE06-D3(BJ)": 6.92}, "band_edges_from_the_vacuum_eV": {"r²SCAN+rVV10": {"highest_filled": -7.33, "lowest_empty": -1.28}, "HSE06-D3(BJ)": {"highest_filled": -8.02, "lowest_empty": -1.1}}, "dipole_e_Å": -0.03}, {"state": "the leaving gas", "is": "a molecule of H₂O", "lengths_Å": {"O116–H115": 0.96}, "stiff_vibrations_per_cm": [1638, 3787, 3890], "bonded_neighbours_Å": {"H115": "O116 0.96", "O116": "H118 0.96, H115 0.96"}, "bader_charges_e": {"H115": 0.63, "O116": -1.25}, "homo_lumo_gap_eV": {"r²SCAN+rVV10": 7.19, "HSE06-D3(BJ)": 7.96}}]}, "structures": {"about": "Positions in Å of the reacting groups and the atoms that hold them, with the vacuum along +z. The minima and saddles are r²SCAN+rVV10's. The slab is periodic in its plane, so two bonded atoms may be printed a cell apart.", "the path's start": "O60 8.09 5.99 13.06; O70 9.73 6.94 15.02; Si72 8.56 5.82 14.62; Si79 11.34 6.62 14.99; C98 9.49 4.23 14.76; C110 7.07 6.09 15.67; F114 9.24 5.59 18.10; H115 9.21 6.54 17.96; O116 9.18 8.05 17.52; H117 9.30 7.96 16.55; H118 8.32 8.47 17.63", "the saddle": "O60 8.15 6.00 13.11; O70 9.66 7.10 14.88; Si72 8.41 5.82 14.80; Si79 11.28 6.65 14.90; C98 9.41 4.27 14.68; C110 6.60 6.09 15.22; F114 8.68 5.84 16.71; H115 8.73 7.26 17.12; O116 9.04 8.21 16.90; H117 9.42 7.82 15.82; H118 8.26 8.77 16.76", "the path's end": "O60 7.66 5.94 13.11; O70 9.74 7.38 14.66; Si72 6.82 5.77 14.51; Si79 11.17 6.65 14.82; C98 7.92 5.11 15.83; C110 5.15 5.03 14.25; F114 6.47 7.23 15.15; H115 7.65 7.97 16.65; O116 8.54 8.08 17.02; H117 9.37 7.76 15.49; H118 8.61 9.03 17.19"}, "run_times": ["search for the lowest product with the learned potential PET-MAD and D3(BJ), 2 runs (115 to 118 atoms): 499 to 775 s each on 16 vCPUs (AMD EPYC).", "search for the step's paths with the learned potential PET-MAD and D3(BJ) (118 atoms): 4,125 s on 16 vCPUs (AMD EPYC).", "starts for a second search with the learned potential PET-MAD and D3(BJ) (118 atoms): 468 s on 8 vCPUs (AMD EPYC).", "searches for saddles and their ends with a learned potential, and not DFT (118 atoms): 79 s on one shared H100.", "single points on a second search's paths with the learned potential PET-MAD and D3(BJ) (118 atoms): 278 s on 4 vCPUs (AMD EPYC).", "first guesses at the step's saddles with the learned potential PET-MAD and D3(BJ) (115 atoms): 436 s on 16 vCPUs (AMD EPYC).", "relaxations with a learned potential, and not DFT (115 atoms): 49 s on one shared H100.", "checks of the proposed structures with the learned potential PET-MAD and D3(BJ) (115 atoms): 27 s on 8 vCPUs (AMD EPYC).", "search for adsorbed complexes with the learned potential PET-MAD and D3(BJ), 2 runs (118 atoms): 795 to 845 s each on 16 vCPUs (AMD EPYC).", "single points of a molecule or a capped cluster in HSE06-D3(BJ), ωB97M-V, r²SCAN+rVV10, in a triple-zeta basis, in PySCF, 8 runs (2 to 21 atoms): 10 to 231 s each on 8 vCPUs (AMD EPYC, Intel Xeon).", "CCSD(T) of a molecule or a capped cluster in a triple-zeta basis, with MP2 in a quadruple-zeta one, in PySCF, 4 runs (2 to 16 atoms): 6 to 249 s each on 8 vCPUs (AMD EPYC, Intel Xeon).", "CCSD(T) of a molecule or a capped cluster in a triple-zeta basis, with MP2 in a quadruple-zeta one, in PySCF, 4 runs (18 to 21 atoms): 252 to 797 s each on 16 vCPUs (AMD EPYC)."]}